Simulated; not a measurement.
{"series": "the reactions of one O vacancy (at O96, a vacancy of O) in a stack of amorphous Al₂O₃ on ZnO(11-20), by the reagent", "what_changes": "the reagent", "about": "These values are gathered from the members' own records, and the series may have further members that aren't given here. A pair of members is compared in the methods that have both. The methods disagree on it if two put it in opposite orders, each by more than any stated margin, and it's otherwise too close to tell if one is within that margin. Signs are counted likewise. A percentage is null where the mean size is within the margin. Agreement between methods doesn't show that they're right.", "quantities": [{"quantity": "the barrier from the start, in eV", "methods_and_checks": [{"for": ["H that leaves", "a proton that strips its H"], "about": "Plane-wave PAW DFT, with waves that fade out about a cutoff of 510 eV and end at 561, the one k-point (¼, ¼, ¼) and 0.01 eV of Gaussian smearing. A learned potential proposed each route, and r²SCAN and HSE06 each relaxed its ends and its elastic band, unless a member's note says otherwise. The other hybrids are single points on HSE06's path, and the other functionals on r²SCAN's. Each member has its own lowest route, so the partner atoms can differ, as well as what the series changes. A route has a start and an end. Each is this route's own local minimum, with the reactants or the products side by side, and their lowest form can lie well under it. Against 10 measured activation energies of H₂'s reaction with dangling bonds and of the H's loss, with zero-point terms, HSE06 was 0.35 eV off on average (16% of their size). That missed our marks, but beat predicting no change between like cases. The others' mean misses were: HISS 0.36 eV (17%), r²SCAN 0.39 eV (18%). At the Si and Ge of a channel, its barriers counted from H₂ in the gas were on average 0.33 eV too low (21%), and its energies to free an H atom 0.48 eV too high (18%). Some of the measured barriers count from H₂ dissolved in the oxide, which could move that first error by 0.1 eV (6%) either way. Those are all in Si, SiGe, SiC or SiO₂, and no other material's, passivant's or step's energy was checked. On amorphous Al₂O₃ on ZnO(11-20): The disorder of so small a cell leaves a built-in field of about 0.7 V/nm in the film, in HSE06, which shifts its levels with depth."}, {"for": ["H₂"], "about": "Plane-wave PAW DFT, with waves that fade out about a cutoff of 510 eV and end at 561, the one k-point (¼, ¼, ¼) and 0.01 eV of Gaussian smearing. A learned potential proposed each route, and r²SCAN and HSE06 each relaxed its ends and its elastic band, unless a member's note says otherwise. The other hybrids are single points on HSE06's path, and the other functionals on r²SCAN's. Each member has its own lowest route, so the partner atoms can differ, as well as what the series changes. A route has a start and an end. Each is this route's own local minimum, with the reactants or the products side by side, and their lowest form can lie well under it. A site alone was relaxed once from the clean stack's structure, with no search for lower forms. Against 10 measured activation energies of H₂'s reaction with dangling bonds and of the H's loss, with zero-point terms, HSE06 was 0.35 eV off on average (16% of their size). That missed our marks, but beat predicting no change between like cases. The others' mean misses were: HISS 0.36 eV (17%), r²SCAN 0.39 eV (18%). At the Si and Ge of a channel, its barriers counted from H₂ in the gas were on average 0.33 eV too low (21%), and its energies to free an H atom 0.48 eV too high (18%). Some of the measured barriers count from H₂ dissolved in the oxide, which could move that first error by 0.1 eV (6%) either way. Those are all in Si, SiGe, SiC or SiO₂, and no other material's, passivant's or step's energy was checked. On amorphous Al₂O₃ on ZnO(11-20): The disorder of so small a cell leaves a built-in field of about 0.7 V/nm in the film, in HSE06, which shifts its levels with depth."}], "members": [{"member": "H that leaves", "note": "The step is H in the O vacancy → the vacancy + H on a nearby anion, in a cell of charge +1. In r²SCAN another route's end, with the products placed otherwise, lies 0.12 eV under this one's, so the barrier from there is that much higher. The two paths differ in whether Zn48–H254 and Zn52–H254 change, so some of the functionals' spread may come from that.", "HSE06": 2.03, "HISS": 2.32, "r²SCAN": 1.94}, {"member": "H₂", "note": "The step is the O vacancy + H₂ → 2 H on its cations. The two paths differ in whether Zn42–Zn52 changes, so some of the functionals' spread may come from that.", "HSE06": 0.35, "HISS": 0.38, "r²SCAN": 0.24, "r²SCAN+rVV10": 0.25, "RPBE": 0.36}, {"member": "a proton that strips its H", "note": "The step is H in the O vacancy + H on a nearby anion → the vacancy + H₂, in a cell of charge +2. The two paths differ in whether Zn48–H254 changes, so some of the functionals' spread may come from that.", "HSE06": 2.23, "HISS": 2.22, "r²SCAN": 2.09}], "agreement": {"margin": 0.05, "all methods": {"on_each_member's_sign": {"agree": 3, "disagree": 0}, "on_each_pair's_order": {"agree": 2, "disagree": 1}}, "HISS against HSE06": {"on_each_member's_sign": {"agree": 3, "disagree": 0}, "on_each_pair's_order": {"agree": 2, "disagree": 1}, "mean_difference": 0.103, "mean_absolute_difference_as_percent_of_the_mean_size": 7.2, "mean_absolute_difference_in_changes_between_members_as_percent_of_their_mean_size": 16.0}, "r²SCAN against HSE06": {"on_each_member's_sign": {"agree": 3, "disagree": 0}, "on_each_pair's_order": {"agree": 3, "disagree": 0}, "mean_difference": -0.113, "mean_absolute_difference_as_percent_of_the_mean_size": 7.4, "mean_absolute_difference_in_changes_between_members_as_percent_of_their_mean_size": 2.7}}}, {"quantity": "the reverse barrier, in eV", "methods_and_checks": [{"for": ["H that leaves", "a proton that strips its H"], "about": "Plane-wave PAW DFT, with waves that fade out about a cutoff of 510 eV and end at 561, the one k-point (¼, ¼, ¼) and 0.01 eV of Gaussian smearing. A learned potential proposed each route, and r²SCAN and HSE06 each relaxed its ends and its elastic band, unless a member's note says otherwise. The other hybrids are single points on HSE06's path, and the other functionals on r²SCAN's. Each member has its own lowest route, so the partner atoms can differ, as well as what the series changes. A route has a start and an end. Each is this route's own local minimum, with the reactants or the products side by side, and their lowest form can lie well under it. Against 10 measured activation energies of H₂'s reaction with dangling bonds and of the H's loss, with zero-point terms, HSE06 was 0.35 eV off on average (16% of their size). That missed our marks, but beat predicting no change between like cases. The others' mean misses were: HISS 0.36 eV (17%), r²SCAN 0.39 eV (18%). At the Si and Ge of a channel, its barriers counted from H₂ in the gas were on average 0.33 eV too low (21%), and its energies to free an H atom 0.48 eV too high (18%). Some of the measured barriers count from H₂ dissolved in the oxide, which could move that first error by 0.1 eV (6%) either way. Those are all in Si, SiGe, SiC or SiO₂, and no other material's, passivant's or step's energy was checked. On amorphous Al₂O₃ on ZnO(11-20): The disorder of so small a cell leaves a built-in field of about 0.7 V/nm in the film, in HSE06, which shifts its levels with depth."}, {"for": ["H₂"], "about": "Plane-wave PAW DFT, with waves that fade out about a cutoff of 510 eV and end at 561, the one k-point (¼, ¼, ¼) and 0.01 eV of Gaussian smearing. A learned potential proposed each route, and r²SCAN and HSE06 each relaxed its ends and its elastic band, unless a member's note says otherwise. The other hybrids are single points on HSE06's path, and the other functionals on r²SCAN's. Each member has its own lowest route, so the partner atoms can differ, as well as what the series changes. A route has a start and an end. Each is this route's own local minimum, with the reactants or the products side by side, and their lowest form can lie well under it. A site alone was relaxed once from the clean stack's structure, with no search for lower forms. Against 10 measured activation energies of H₂'s reaction with dangling bonds and of the H's loss, with zero-point terms, HSE06 was 0.35 eV off on average (16% of their size). That missed our marks, but beat predicting no change between like cases. The others' mean misses were: HISS 0.36 eV (17%), r²SCAN 0.39 eV (18%). At the Si and Ge of a channel, its barriers counted from H₂ in the gas were on average 0.33 eV too low (21%), and its energies to free an H atom 0.48 eV too high (18%). Some of the measured barriers count from H₂ dissolved in the oxide, which could move that first error by 0.1 eV (6%) either way. Those are all in Si, SiGe, SiC or SiO₂, and no other material's, passivant's or step's energy was checked. On amorphous Al₂O₃ on ZnO(11-20): The disorder of so small a cell leaves a built-in field of about 0.7 V/nm in the film, in HSE06, which shifts its levels with depth."}], "members": [{"member": "H that leaves", "note": "The step is H in the O vacancy → the vacancy + H on a nearby anion, in a cell of charge +1. In r²SCAN another route's end, with the products placed otherwise, lies 0.12 eV under this one's, so the barrier from there is that much higher. The two paths differ in whether Zn48–H254 and Zn52–H254 change, so some of the functionals' spread may come from that.", "HSE06": 1.25, "HISS": 1.34, "r²SCAN": 1.21}, {"member": "H₂", "note": "The step is the O vacancy + H₂ → 2 H on its cations. The two paths differ in whether Zn42–Zn52 changes, so some of the functionals' spread may come from that.", "HSE06": 1.69, "HISS": 1.91, "r²SCAN": 1.56, "r²SCAN+rVV10": 1.54, "RPBE": 1.33}, {"member": "a proton that strips its H", "note": "The step is H in the O vacancy + H on a nearby anion → the vacancy + H₂, in a cell of charge +2. The two paths differ in whether Zn48–H254 changes, so some of the functionals' spread may come from that.", "HSE06": 0.54, "HISS": 0.62, "r²SCAN": 0.54}], "agreement": {"margin": 0.05, "all methods": {"on_each_member's_sign": {"agree": 3, "disagree": 0}, "on_each_pair's_order": {"agree": 3, "disagree": 0}}, "HISS against HSE06": {"on_each_member's_sign": {"agree": 3, "disagree": 0}, "on_each_pair's_order": {"agree": 3, "disagree": 0}, "mean_difference": 0.13, "mean_absolute_difference_as_percent_of_the_mean_size": 11.2, "mean_absolute_difference_in_changes_between_members_as_percent_of_their_mean_size": 12.2}, "r²SCAN against HSE06": {"on_each_member's_sign": {"agree": 3, "disagree": 0}, "on_each_pair's_order": {"agree": 3, "disagree": 0}, "mean_difference": -0.0567, "mean_absolute_difference_as_percent_of_the_mean_size": 4.9, "mean_absolute_difference_in_changes_between_members_as_percent_of_their_mean_size": 11.3}}}, {"quantity": "the reaction energy, in eV", "methods_and_checks": [{"for": ["H that leaves", "a proton that strips its H"], "about": "Plane-wave PAW DFT, with waves that fade out about a cutoff of 510 eV and end at 561, the one k-point (¼, ¼, ¼) and 0.01 eV of Gaussian smearing. A learned potential proposed each route, and r²SCAN and HSE06 each relaxed its ends and its elastic band, unless a member's note says otherwise. The other hybrids are single points on HSE06's path, and the other functionals on r²SCAN's. Each member has its own lowest route, so the partner atoms can differ, as well as what the series changes. A route has a start and an end. Each is this route's own local minimum, with the reactants or the products side by side, and their lowest form can lie well under it. Against 10 measured activation energies of H₂'s reaction with dangling bonds and of the H's loss, with zero-point terms, HSE06 was 0.35 eV off on average (16% of their size). That missed our marks, but beat predicting no change between like cases. The others' mean misses were: HISS 0.36 eV (17%), r²SCAN 0.39 eV (18%). At the Si and Ge of a channel, its barriers counted from H₂ in the gas were on average 0.33 eV too low (21%), and its energies to free an H atom 0.48 eV too high (18%). Some of the measured barriers count from H₂ dissolved in the oxide, which could move that first error by 0.1 eV (6%) either way. Those are all in Si, SiGe, SiC or SiO₂, and no other material's, passivant's or step's energy was checked. On amorphous Al₂O₃ on ZnO(11-20): The disorder of so small a cell leaves a built-in field of about 0.7 V/nm in the film, in HSE06, which shifts its levels with depth."}, {"for": ["H₂"], "about": "Plane-wave PAW DFT, with waves that fade out about a cutoff of 510 eV and end at 561, the one k-point (¼, ¼, ¼) and 0.01 eV of Gaussian smearing. A learned potential proposed each route, and r²SCAN and HSE06 each relaxed its ends and its elastic band, unless a member's note says otherwise. The other hybrids are single points on HSE06's path, and the other functionals on r²SCAN's. Each member has its own lowest route, so the partner atoms can differ, as well as what the series changes. A route has a start and an end. Each is this route's own local minimum, with the reactants or the products side by side, and their lowest form can lie well under it. A site alone was relaxed once from the clean stack's structure, with no search for lower forms. Against 10 measured activation energies of H₂'s reaction with dangling bonds and of the H's loss, with zero-point terms, HSE06 was 0.35 eV off on average (16% of their size). That missed our marks, but beat predicting no change between like cases. The others' mean misses were: HISS 0.36 eV (17%), r²SCAN 0.39 eV (18%). At the Si and Ge of a channel, its barriers counted from H₂ in the gas were on average 0.33 eV too low (21%), and its energies to free an H atom 0.48 eV too high (18%). Some of the measured barriers count from H₂ dissolved in the oxide, which could move that first error by 0.1 eV (6%) either way. Those are all in Si, SiGe, SiC or SiO₂, and no other material's, passivant's or step's energy was checked. On amorphous Al₂O₃ on ZnO(11-20): The disorder of so small a cell leaves a built-in field of about 0.7 V/nm in the film, in HSE06, which shifts its levels with depth."}], "members": [{"member": "H that leaves", "note": "The step is H in the O vacancy → the vacancy + H on a nearby anion, in a cell of charge +1. In r²SCAN another route's end, with the products placed otherwise, lies 0.12 eV under this one's, so the barrier from there is that much higher. The two paths differ in whether Zn48–H254 and Zn52–H254 change, so some of the functionals' spread may come from that.", "HSE06": 0.78, "HISS": 0.98, "r²SCAN": 0.74}, {"member": "H₂", "note": "The step is the O vacancy + H₂ → 2 H on its cations. The two paths differ in whether Zn42–Zn52 changes, so some of the functionals' spread may come from that.", "HSE06": -1.34, "HISS": -1.53, "r²SCAN": -1.31, "r²SCAN+rVV10": -1.29, "RPBE": -0.97}, {"member": "a proton that strips its H", "note": "The step is H in the O vacancy + H on a nearby anion → the vacancy + H₂, in a cell of charge +2. The two paths differ in whether Zn48–H254 changes, so some of the functionals' spread may come from that.", "HSE06": 1.69, "HISS": 1.61, "r²SCAN": 1.55}], "agreement": {"margin": 0.05, "all methods": {"on_each_member's_sign": {"agree": 3, "disagree": 0}, "on_each_pair's_order": {"agree": 3, "disagree": 0}}, "HISS against HSE06": {"on_each_member's_sign": {"agree": 3, "disagree": 0}, "on_each_pair's_order": {"agree": 3, "disagree": 0}, "mean_difference": -0.0233, "mean_absolute_difference_as_percent_of_the_mean_size": 12.3, "mean_absolute_difference_in_changes_between_members_as_percent_of_their_mean_size": 12.9}, "r²SCAN against HSE06": {"on_each_member's_sign": {"agree": 3, "disagree": 0}, "on_each_pair's_order": {"agree": 3, "disagree": 0}, "mean_difference": -0.05, "mean_absolute_difference_as_percent_of_the_mean_size": 5.5, "mean_absolute_difference_in_changes_between_members_as_percent_of_their_mean_size": 5.6}}}]}